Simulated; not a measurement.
{"formula": "SrC8", "space_group": "P6/mmm", "property": "plasma frequency and Fermi velocity", "method": {"name": "r²SCAN", "program": "The DFT code and BoltzTraP2 26.3.1", "known_error": "In our tests on 28 metals, its plasma frequencies missed the measured ones by 13% in the median and were mostly too high, most of all in the magnets Fe and FeSn, at 1.7 and 2.6 times the measured."}, "notes": ["BoltzTraP2 interpolated the bands from 980 irreducible k-points. The sums over the Fermi surface are at 300 K, without spin–orbit coupling. The plasma frequency is Drude's, unscreened. All electrons are taken to have one mean free path λ, which isn't calculated. Correlations that make electrons heavier are left out."], "structure": {"cell": {"a": 4.977, "c": 4.859}, "sites": [["Sr", "1a", 0, 0, 0], ["C", "2d", "1/3", "2/3", 0.5], ["C", "6m", 0.1672, 0.3344, 0.5]], "relaxed_in": "r²SCAN", "starting_structure": "a calculated one, made by putting other elements into a structure from the Materials Project or the Crystallography Open Database and relaxing it with the learned potential PET-OMat"}, "values": {"plasma_frequency_eV": 5.14, "rms_fermi_velocity_1e5_m_per_s": 7.32, "resistivity_times_mean_free_path_1e-16_ohm_m2": 14.9, "lowest_plasma_frequency_eV": 1.67, "highest_plasma_frequency_eV": 6.19, "resistivity_times_mean_free_path_along_best_axis_1e-16_ohm_m2": 10.6, "resistivity_times_mean_free_path_along_worst_axis_1e-16_ohm_m2": 78.1}, "ground_state": {"method": "r²SCAN", "program": "dft", "energy_above_hull_meV_per_atom": 7, "magnetic_order": "none"}, "notes_on_the_results": {"notes": ["The plasma frequency is 6.19 eV in the ab plane and 1.67 along c, with a root mean square of 5.14. On their own k-mesh, these sums have 0.22 states per eV and atom at the Fermi level.", "The resistivity times λ is 10.6 × 10⁻¹⁶ Ω m² in the ab plane and 78.1 along c, with a harmonic mean of 14.9.", "The remaining notes are on the crystal's structure and ground state.", "Another structure of this formula, one from OQMD in space group Fddd, lies 5 meV per atom below the crystal."]}, "run_times": {"this_property": ["r²SCAN single point with band energies, 2 runs (9 atoms, 8×8×8 k-mesh): 7 s (bands at 168 k-points) and 13 s (bands at 84 k-points) on 4 vCPUs (AMD EPYC).", "r²SCAN single point with band energies, 5 runs (9 atoms, 8×8×8 k-mesh): from 6 s (bands at 400 k-points) to 11 s (bands at 980 k-points) on 16 vCPUs (AMD EPYC), summing to 41 s.", "BoltzTraP2, band interpolation and Boltzmann transport, 4 runs (9 atoms, 3 bands): from 5 s (400 irreducible k-points) to 11 s (980 irreducible k-points) on 4 vCPUs (AMD EPYC), summing to 28 s.", "Together these used 14 vCPU-minutes."]}}